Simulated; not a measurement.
{"formula": "MnZrSe3", "space_group": "P2_1/m", "property": "lattice thermal conductivity", "of": {"temperature_K": 300}, "method": {"name": "the phonons' Boltzmann equation with three-phonon, four-phonon and isotope scattering but none by spins, and wave-like tunnelling between branches, on forces from r²SCAN+rVV10", "program": "The DFT code, phono3py 4.13 and FourPhonon 1.3, with our own scripts for the force constants", "known_error": "In our test of r²SCAN near 300 K on 44 crystals that are bonded in three dimensions, it lay typically 13% above single crystals' measured values and 50% above polycrystals', and one in ten was off by a factor of 2. None of those was a metal or a magnet, or held hydrogen."}, "notes": ["The crystal is taken as perfectly ordered, and any mixing of its elements on one kind of site, as in a solid solution, would usually lower the conductivity, and greatly if their masses differ widely.", "The conductivity is a mean over directions, for the perfect lattice as it is at 0 K, whether or not that survives to this temperature.", "The force constants were fitted to the forces in 142 randomly displaced supercells, with Born charges found by perturbation theory with PBEsol+U, on the crystal as relaxed in that, with a U of 3.9 eV on Mn.", "The forces are those of the antiferromagnetic state that was calculated, at 0 K. Heat that the spins carry is left out, and so is their scattering of phonons. That scattering would lower the lattice's part, above all where the spins are disordered. In our test at 300 K, MnF₂, MnO and MnTe, and NiO and Fe₂O₃ with a U, came out at 0.7 to 1.4 times their measured conductivities, but Cr₂O₃ at 3.4 times.", "The strongest bonds set the cubic forces' share, which says little of a loosely held atom.", "The carriers' medians are weighted by the heat that each mode carries, and that of the free path needn't be the product of the other two. These medians follow whichever modes still carry the heat, so more scattering can raise them.", "The carriers' speed along a direction is only its part that way, and the figures that name no direction are of the mean.", "Branches are counted from the lowest at each wavevector.", "The phonons' mesh has 945 wavevectors, and a listed mode's share of the heat is that of all its equivalent wavevectors together. The modes nearest Γ also stand for the longer waves that the mesh misses, so their shares, and those of the lowest frequencies, depend on the mesh.", "Tunnelling between branches is in the conductivity, and is left out of the shares of the heat and of the medians.", "An element's sites are numbered in the order in which the structure lists them.", "The heat capacity and the diffusivity too are the vibrations' alone.", "Wavevectors q are in the reciprocal axes of the conventional cell.", "The remaining notes are on the crystal's structure and ground state.", "A non-collinear magnetic order, of which none was calculated, may be lower.", "Without a U, the gap in r²SCAN+rVV10 of a compound with moments on an open d shell can be several times too narrow.", "r²SCAN+rVV10 can choose the wrong magnetic order, or give one to a crystal that really has none."], "caution": "The crystal's structure or ground state is in some doubt; see the notes after the results.", "structure": {"cell": {"a": 6.672, "b": 3.812, "c": 9.355, "beta": 101.24}, "sites": [["Mn", "2e", 0.2052, 0.25, 0.4767], ["Zr", "2e", 0.358, 0.25, 0.8348], ["Se", "2e", -0.0184, 0.25, 0.6782], ["Se", "2e", 0.5347, 0.25, 0.3462], ["Se", "2e", 0.7429, 0.25, -0.007]], "relaxed_in": "r²SCAN+rVV10", "starting_structure": "a calculated one from the Alexandria database"}, "values": {"conductivity_W_per_m_K": 1.8, "conductivity_by_axis_W_per_m_K": {"a": 1.2, "b": 2.4, "c": 1.6}, "principal_conductivities_W_per_m_K": [1.1, 1.8, 2.4], "isotopically_pure_conductivity_W_per_m_K": 1.8, "conductivity_in_100_nm_grains_W_per_m_K": 1.4, "conductivity_by_axis_within_one_100_nm_grain_W_per_m_K": {"a": 0.85, "b": 2.1, "c": 1.1}, "frequency_below_which_heat_is_carried_in_100_nm_grains_cm-1": {"50%": 51, "90%": 147}, "percent_of_heat_by_the_lowest_three_branches_in_100_nm_grains": 59, "lattice_thermal_diffusivity_mm2_per_s": 1.0, "isochoric_heat_capacity_MJ_per_m3_K": 1.7, "heat_carriers": {"median_free_path_nm": 15, "median_speed_km_per_s": 1.9, "median_lifetime_ps": 7.2, "percent_of_heat_capacity_that_carries_half_the_heat": 1.2}, "heat_carriers_along_the_best_direction": {"median_speed_km_per_s": 1.4, "median_lifetime_ps": 3.9, "percent_of_heat_capacity_that_carries_half_the_heat": 2.3}, "heat_carriers_along_the_worst_direction": {"median_speed_km_per_s": 1.4, "median_lifetime_ps": 16, "percent_of_heat_capacity_that_carries_half_the_heat": 0.23}, "frequency_below_which_heat_is_carried_cm-1": {"50%": 40, "90%": 127}, "percent_of_heat_by_frequency_cm-1": {"0 to 20": 12, "20 to 40": 38, "40 to 60": 19, "60 to 80": 10, "80 to 100": 6, "100 to 120": 4, "120 to 140": 3, "140 to 160": 2, "160 to 180": 2, "over 180": 5}, "percent_of_heat_by_branch": {"1": 21, "2": 25, "3": 21, "4": 4, "5": 4, "6": 4, "7 to 30": 21}, "modes_that_carry_the_most_heat": [{"branch": 3, "at": "q = (1/9, 0, 0)", "equivalent_wavevectors": 2, "frequency_cm-1": 21, "speed_km_per_s": 3.8, "lifetime_ps": 63, "percent_of_heat": 4.2}, {"branch": 3, "at": "q = (0, 0, 1/7)", "equivalent_wavevectors": 2, "frequency_cm-1": 23, "speed_km_per_s": 4.4, "lifetime_ps": 41, "percent_of_heat": 3.3}, {"branch": 2, "at": "q = (0, 1/15, 1/7)", "equivalent_wavevectors": 4, "frequency_cm-1": 21, "speed_km_per_s": 2.6, "lifetime_ps": 49, "percent_of_heat": 2.6}, {"branch": 2, "at": "q = (1/9, 0, −1/7)", "equivalent_wavevectors": 2, "frequency_cm-1": 14, "speed_km_per_s": 2.1, "lifetime_ps": 120, "percent_of_heat": 2.2}, {"branch": 3, "at": "q = (0, 1/15, 0)", "equivalent_wavevectors": 2, "frequency_cm-1": 25, "speed_km_per_s": 4.1, "lifetime_ps": 19, "percent_of_heat": 1.6}, {"branch": 2, "at": "q = (1/9, 1/15, 0)", "equivalent_wavevectors": 4, "frequency_cm-1": 20, "speed_km_per_s": 2.5, "lifetime_ps": 30, "percent_of_heat": 1.5}, {"branch": 1, "at": "q = (1/9, 0, −1/7)", "equivalent_wavevectors": 2, "frequency_cm-1": 13, "speed_km_per_s": 2.0, "lifetime_ps": 84, "percent_of_heat": 1.4}, {"branch": 3, "at": "q = (1/9, 1/15, −1/7)", "equivalent_wavevectors": 4, "frequency_cm-1": 33, "speed_km_per_s": 3.4, "lifetime_ps": 16, "percent_of_heat": 1.4}], "heat_capacity_weighted_anharmonic_linewidth_percent_of_frequency": 2.9, "cubic_forces_at_classical_thermal_displacements_percent_of_harmonic": 20, "four_phonon_percent_of_heat_carrying_phonons_scattering": 13, "tunnelling_percent_of_conductivity": 11}, "ground_state": {"method": "r²SCAN+rVV10", "program": "dft", "energy_above_hull_meV_per_atom": 39, "magnetic_order": "antiferromagnetic"}, "notes_on_the_results": {"notes": ["The direction of the lowest principal value lies 24° from a.", "The conductivity would be 15% higher without four-phonon scattering, and 2% lower in the relaxation-time approximation.", "Our own correction for the longest sound waves, which phono3py's mesh samples poorly, gives 11% of the conductivity.", "The grains' walls are taken to scatter every phonon. The conductivity in grains includes 0.19 W/(m K) of tunnelling, which was calculated again with the walls' scattering added to the modes' widths. The values by axis within one grain include tunnelling.", "Tunnelling isn't calculated again for the mean values without four-phonon scattering and with one isotope of each element, but is held at 0.19 W/(m K).", "By the fitted force constants, the lowest optical mode at Γ is 50 cm⁻¹, moving the atoms mostly along b, with 46% of its kinetic energy on Se (31% on Se1), 33% on Mn and 22% on Zr; and the lowest mode of the waves that double the cell, at q = (1/2, 0, 0), is 28 cm⁻¹, moving the atoms mostly along b, with 58% of its kinetic energy on Se (28% on Se3 and 25% on Se2) and 38% on Zr. Under 40 cm⁻¹ the fit can be off by tens of cm⁻¹, and can hide a weak instability. A mode can be low because its atoms are heavy, so these shares needn't show which atom is held most loosely.", "A separate calculation of its harmonic spectrum, by frozen waves, found no imaginary mode at its own wavevectors.", "The remaining notes are on the crystal's structure and ground state.", "The crystal's relaxation moved far from the starting structure."]}, "run_times": {"this_property": ["Drawing of randomly displaced supercells: 1 s on 4 vCPUs (AMD EPYC).", "r²SCAN+rVV10 single point, 146 runs (spin-polarised): from 37 s (30 atoms, 36 k-points) to 2.4 min (50 atoms, 28 k-points) on 16 vCPUs, summing to 2.7 h.", "PBEsol+U single point, 6 runs (10 atoms, spin-polarised): from 6 s (24 k-points, light settings) to 38 s (192 k-points) on 4 vCPUs (AMD EPYC), summing to 1.8 min.", "PBEsol+U search for the lowest filling of the orbitals, 2 runs (10 atoms, 12 k-points, spin-polarised, light settings): 6 to 10 s each on 4 vCPUs (AMD EPYC).", "PBEsol+U relaxation (10 atoms, 80 k-points, spin-polarised, 6 steps): 39 s on 16 vCPUs (Intel Xeon).", "PBEsol+U single point with band energies, 2 runs (10 atoms, 168 k-points, spin-polarised): 16 s (bands at 29 k-points) and 37 s (bands at 181 k-points) on 16 vCPUs (AMD EPYC).", "PBEsol+U single point with band energies (10 atoms, 168 k-points, bands at 11 k-points, spin-polarised): 31 s on 4 vCPUs (AMD EPYC).", "PBEsol+U DFPT permittivity and Born charges with their ground state (10 atoms, 168 k-points, 648-point k-mesh for the density and further k-points of its own for the field's response, spin-polarised): 3.0 min on 32 vCPUs (AMD EPYC).", "phono3py and FourPhonon, phonon Boltzmann transport with three-phonon scattering and randomly sampled four-phonon processes, after a fit of force constants to given forces (10 atoms, 945 three-phonon q-points): 5.7 min on 16 vCPUs (AMD EPYC).", "Together these used 48 vCPU-hours."]}}